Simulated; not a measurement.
{"formula": "B2O3", "space_group": "R-3c", "property": "spin–orbit splittings at the band edges", "method": {"name": "r²SCAN with spin–orbit coupling", "program": "dft", "known_error": "In our tests on 11 semiconductors with no atom heavier than tellurium, r²SCAN's split-off energies were typically 5% under the measured ones (in Carrier and Wei, arXiv:cond-mat/0403409), while its gaps are usually too narrow, and its spin splittings have had only one test against measurement (Sakano et al., arXiv:1205.3005)."}, "notes": ["The bands, and so the gap, were made self-consistent with spin–orbit coupling, with no atom moved.", "The crystal has an inversion, which with time reversal keeps every level twofold, so no band's spins are split.", "Coordinates of k are in the reciprocal axes of the conventional cell.", "The remaining notes are on the crystal's structure and ground state.", "The gap in r²SCAN+rVV10 is typically 20 to 30% too narrow, by our tests."], "structure": {"cell": {"a": 4.35, "c": 17.667}, "sites": [["B", "12c", 0, 0, 0.0848], ["O", "18e", 0.3762, 0, 0.25]], "relaxed_in": "r²SCAN+rVV10", "starting_structure": "a calculated one from the Open Quantum Materials Database"}, "values": {"r²SCAN_gap_without_the_coupling_eV": 5.46, "r²SCAN_gap_with_the_coupling_eV": 5.46, "valence_top_at": "zone-boundary point k = (0, 0.5, 1)", "conduction_bottom_at": "Γ", "valence_spin_splitting_meV": 0, "valence_spin_splitting_coefficient_α_eV_Å": 0, "conduction_spin_splitting_meV": 0, "conduction_spin_splitting_coefficient_α_eV_Å": 0}, "measured": ["Measured on B2O3 (phase not stated): band gap 9.0 eV.", "Measured on B2O3 (α, hexagonal, P3121): band gap 9.0 eV."], "ground_state": {"method": "r²SCAN+rVV10", "program": "dft", "energy_above_hull_meV_per_atom": 49, "magnetic_order": "none"}, "notes_on_the_results": {"notes": ["Without the coupling, neither edge is a threefold level that lies clear of the other bands, so no split-off energy is given.", "The remaining notes are on the crystal's structure and ground state.", "The crystal lies 49 meV per atom above another structure of this formula, a measured one (COD 2105403) in space group Cmc2_1, whose strongest bonds, judged by their lengths, form a three-dimensional network."]}, "run_times": {"this_property": ["r²SCAN single point, 2 runs (10 atoms): 3 s (108 k-points) and 10 s (500 k-points) on 4 vCPUs (Intel Xeon).", "r²SCAN single point with band energies, 3 runs (10 atoms, 108 k-points): from 6 s (bands at 90 k-points) to 8 s (bands at 40 k-points) on 4 vCPUs (Intel Xeon), summing to 20 s.", "r²SCAN+SOC single point with band energies (10 atoms, 108 k-points, with a search for the band edges over many further k-points): 3 s on 16 vCPUs (AMD EPYC).", "Together these used 3.0 vCPU-minutes."]}}